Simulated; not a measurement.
{"fragment": "CF3C(O)CCOH", "formula": "C4HO2F3", "face": "Ir(211)", "about": "Part of a network of reactions for the thermal atomic layer deposition of Ir on itself. The slab was cut from the crystal at rev-vdW-DF2's lattice (a = 3.859 Å), and is 8.5 Å thick, with its lowest 50% of atoms held. It has (111) terraces three atoms wide, between (100) steps. In rev-vdW-DF2's tests of this slab with Cl, CO and an adatom, a finer k-mesh than the energies' moved an energy of adsorption by up to 0.008 eV (0.4%), a wider cell (where the site was the same) by 0.009 eV (0.5%), and more held layers by 0.02 eV (1.2%), where the percentages are of those energies' mean size.", "method": "Plane-wave PAW DFT. rev-vdW-DF2 made the structures and vibrations, from starts that learned potentials proposed, and r²SCAN+rVV10, optB88-vdW and RPBE are single points on those structures. optB88-vdW is close kin to rev-vdW-DF2, so their agreement shows little, and RPBE has no dispersion, so it binds large fragments too weakly. A star marks what is adsorbed. Each fragment is alone in its cell on a clean face, where a film that grows is crowded and rough. Energies are electronic, with no zero-point energy unless they say so. The slab is Ir72, with its lowest 36 atoms held, in a cell of 1.09 nm² by 27.5 Å, with a dipole correction. Its k-mesh is 2×2 shifted for structures and 3×3 shifted for energies, which are extrapolated from a Gaussian smearing of 0.2 eV. Each energy had a search for lower electronic states. rev-vdW-DF2's also tested for a magnet, and the other methods have spin only where it found one. Free molecules and solids were relaxed in rev-vdW-DF2 too, in cells and meshes of their own, and each method has one cutoff for them and the slab. Atoms count as bonded within 1.22 times the sum of their covalent radii plus 0.1 Å, and hollows of different stacking aren't told apart. Wavenumbers are with the slab held still, so by the reduced mass the stretch of a bond to one of its atoms is too low, by up to about half where that atom is much the lighter.", "search": "The learned potential PET-MAD relaxed 112 starts, which were made by docking it at random sites. It then tried 96 changes to the lowest. Another learned potential relaxed 144 more starts. DFT relaxed 5 of the proposed structures.", "known_errors": ["Against 9 binding energies of H, O and small molecules on Ru, Rh and Ir, derived from measurements, the mean absolute error was 0.33 eV (29% of the mean size) in rev-vdW-DF2, 0.49 (43%) in r²SCAN+rVV10, 0.33 (29%) in optB88-vdW and 0.29 (25%) in RPBE. In rev-vdW-DF2, all of them were too strong. RPBE's error is mostly that of NH₃ and two alkanes, which it binds too weakly or not at all. In rev-vdW-DF2, 7 differences between them of over 0.2 eV (0.61 on average) were 25% off, and 100% had the right sign. So rev-vdW-DF2 missed our pass mark (0.2 eV and 25%, with differences under 50% off and 85% right in sign). Trends between faces are barely tested. No measured case had a halogen, a precursor or a large ligand, or was on Mo or a compound.", "A random 75 early fragments were searched again, about three times as hard and from another seed. In rev-vdW-DF2 that found a state over 0.1 eV lower (3% of a mean formation energy) in 6 of them, by at most 0.8 eV. The larger ones among them had had about 50 to 65 starts on PET-MAD, where later ones have 112."], "first_starts_that_became_something_else_on_PET-MAD": {"CF3C(O)CCO* + H*": 3, "CF2C(O)CCOH* + F*": 1}, "adsorption_energy_eV": {"reaction": "CF3C(O)CCOH(g) → CF3C(O)CCOH*", "rev-vdW-DF2": -4.36, "r²SCAN+rVV10": -4.97, "optB88-vdW": -4.22, "RPBE": -2.69, "range": "2.28 eV, 56% of their mean size (0.75 eV without RPBE)", "signs": "agree"}, "formation_energy_eV": {"reaction": "2 H2O(g) + 4 CH4(g) + 3 HF(g) → CF3C(O)CCOH* + 11 H2(g)", "rev-vdW-DF2": 5.85, "r²SCAN+rVV10": 6.15, "optB88-vdW": 5.8, "RPBE": 8.34, "range": "2.54 eV, 39% of their mean size (0.35 eV without RPBE)", "signs": "agree"}, "desorption": {"about": "Whole, by detailed balance with an ideal gas, assuming that every collision sticks with no barrier, on 15 sites a nm². It may react sooner. The adsorbate's atoms vibrate harmonically on a rigid slab, with imaginary modes and those under 50 cm⁻¹ raised to that, which understates the entropy of what is loosely bound.", "°C": [200, 300, 400], "rev-vdW-DF2_zero_point_change_on_adsorbing_eV": 0.04, "free_energy_of_adsorption_at_10_Pa_eV": {"rev-vdW-DF2": [-2.79, -2.46, -2.14], "r²SCAN+rVV10": [-3.39, -3.06, -2.74], "optB88-vdW": [-2.64, -2.32, -1.99], "RPBE": [-1.11, -0.78, -0.46]}, "log10_rate_constant_per_s": {"rev-vdW-DF2": [-25.8, -17.8, -12.2], "r²SCAN+rVV10": [-32.3, -23.1, -16.8], "optB88-vdW": [-24.3, -16.6, -11.2], "RPBE": [-8.0, -3.1, 0.3], "range": [24.3, 20.0, 17.1], "range_without_RPBE": [8.0, 6.5, 5.6]}}, "in_rev-vdW-DF2": {"bonded": "O to 1 Ir; C to 2 Ir (×2)", "bonds_to_the_slab_Å": {"O1–Ir(s)": [2.2], "C3–Ir(s)": [2.07, 2.15], "C4–Ir(s)": [2.09, 2.17]}, "own_bonds_Å": {"O1–C2": 1.26, "C2–C3": 1.45, "C3–C4": 1.48, "C4–O5": 1.36, "C2–C7": 1.55, "C7–F8": 1.35, "C7–F9": 1.35, "C7–F10": 1.35}, "bader_charge_e": -0.54, "bader_charges_e": {"O1": -1.03, "C2": 0.86, "C3": -0.22, "C4": 0.4, "O5": -1.06, "C7": 1.79, "F8": -0.62, "F9": -0.63, "F10": -0.61}, "work_function_eV": {"clean": 5.53, "with_it": 5.61}, "d_band_centre_of_the_bonded_atoms_when_clean_eV": -2.1, "largest_move_of_a_slab_atom_Å": 0.12, "wavenumbers_cm-1": "31 53 66 142 150 164 192 231 259 318 355 397 432 453 488 526 570 656 666 734 802 960 1090 1107 1133 1145 1241 1296 1442 3558", "poses_and_their_eV_above_it_on_the_structures_mesh": [["O to 1 Ir; C to 2 Ir (×2)", 0.0], ["O to 1 Ir; C to 1 Ir; C to 2 Ir (×2)", 0.03], ["O to 1 Ir; C to 1 Ir (×2)", 0.17], ["O to 1 Ir; C to 2 Ir; C to 1 Ir", 0.17], ["C to 2 Ir (×2)", 0.4]], "structure_Å": "O1 0.00 0.00 1.33; C2 -1.22 -0.18 1.59; C3 -2.30 -0.13 0.62; C4 -3.54 0.68 0.74; O5 -3.61 1.46 1.85; H6 -4.46 1.95 1.82; C7 -1.50 -0.49 3.08; F8 -0.66 -1.45 3.51; F9 -2.77 -0.92 3.27; F10 -1.31 0.61 3.82; Ir(s) 0.77 0.62 -0.63; Ir(s) -1.68 -0.19 -1.36; Ir(s) -3.12 -2.02 0.01; Ir(s) -3.77 1.54 -1.24; Ir(s) -5.24 -0.29 0.01"}, "run_times": ["a search for a fragment's poses with the learned potential PET-MAD (82 atoms): 736 s on 16 vCPUs (AMD EPYC).", "relaxations with a learned potential, and not DFT (82 atoms): 14 s on one shared H100.", "rev-vdW-DF2 relaxation of a slab, 6 runs (72 to 82 atoms): 37 to 288 s each on 16 vCPUs (AMD EPYC, Intel Xeon).", "rev-vdW-DF2 single point on a slab, with a search for lower electronic states, 4 runs (72 to 82 atoms): 43 to 1,212 s each on 16 vCPUs (AMD EPYC, Intel Xeon).", "r²SCAN+rVV10 single point on a slab, with a search for lower electronic states, 2 runs (72 to 82 atoms): 302 to 360 s each on 16 vCPUs (AMD EPYC, Intel Xeon).", "optB88-vdW single point on a slab, with a search for lower electronic states, 2 runs (72 to 82 atoms): 64 to 76 s each on 16 vCPUs (AMD EPYC).", "RPBE single point on a slab, with a search for lower electronic states, 2 runs (72 to 82 atoms): 45 to 53 s each on 16 vCPUs (AMD EPYC).", "rev-vdW-DF2 force constants of an adsorbate by finite differences in the DFT code, 2 runs (82 atoms): 992 to 1,298 s each on 16 vCPUs (Intel Xeon)."]}